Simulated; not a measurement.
{"formula": "LiMnPO4·H2O", "space_group": "Pna2_1", "property": "relaxed structure and formation energy", "method": {"name": "r²SCAN+U (U = 1.7 eV on Mn)", "program": "dft", "known_error": "On oxides and halides with a U in our tests, it missed measured formation enthalpies by 0.03 eV per atom and volumes by 1% on average. Its competing phases and elements may have used any of our builds. Put on one zero, their energies agreed within 0.13 meV per atom in nine of ten, but about one magnetic run in fifty ended in another state."}, "notes": ["A learned potential took the relaxation's first steps, and DFT finished it. No distortion of lower symmetry was looked for, except any that an order of spins or orbitals brings, so the crystal may be unstable against one.", "The hull is built from a list of measured and predicted phases of these elements, in the same method. Most of those were relaxed by a learned potential and then loosely by DFT, which in a few left the potential's cell as it was.", "The energies of the metals with a U, and of O₂, F₂ and Cl₂, each have a shift that is fitted to measured formation enthalpies.", "The formation energy leaves out zero-point energy, which matters with so much hydrogen.", "A label such as H1 counts that element's sites, in the structure's order.", "The formation energy is relative to bcc Li, Mn's fitted energy, H₂ molecules, black P (measured enthalpies usually start from red P or else from white P, which lies higher) and O₂'s fitted energy.", "Its gap is called direct or indirect in the zone of the magnetic cell, which is twice as large as the crystal's primitive cell and folds its bands.", "In our tests on oxides of divalent Mn or Ni, the gap in r²SCAN with a U was mostly too narrow, by up to 1.8 eV.", "r²SCAN+U can choose the wrong magnetic order, or give one to a crystal that really has none."], "values": {"formation_energy_eV_per_atom": -2.069, "energy_above_hull_meV_per_atom": 33, "band_gap_eV": 4.19, "gap_is_direct": false, "least_direct_gap_eV": 4.21, "density_g_per_cm3": 2.57, "volume_Å3_per_atom": 11.28, "magnetic_order": "antiferromagnetic", "kind_of_order_is_decided_in_this_method": true, "net_moment_μB_per_formula_unit": 0.0, "dimensions_of_bonding": 3, "is_polar": true, "nearest_neighbours_Å": {"H–O": 0.97, "P–O": 1.54, "Li–O": 1.92, "Mn–O": 2.02}, "neighbours": {"Li": "4 O (2 at 1.92, 1 at 1.93 and 1 at 2.01 Å) [LiO₄ tetrahedron, angles 99 to 120°]", "Mn": "4 O at 2.02 to 2.07 Å [MnO₄ tetrahedron, angles 105 to 117°]", "H1 and H2": "1 O at 0.97 Å, facing 1 O at 2.07 to 2.13 Å (O–H···O 146 to 147°)", "P": "4 O (3 at 1.54 and 1 at 1.55 Å)", "O1": "2 H at 0.97 Å (103° apart) and 1 Li at 2.01 Å", "O2": "1 P at 1.54 Å and 1 Mn at 2.02 Å (P–O–Mn 127°)", "O3, O4 and O5": "1 P at 1.54 to 1.55 Å, 1 Li at 1.92 to 1.93 Å and 1 Mn at 2.04 to 2.07 Å"}, "shortest_distances_of_other_pairs_Å": {"Li–Mn": 3.04}, "lowest_mixture_of_other_formulas": [{"formula": "LiMnPO4", "space_group": "Pnma", "share_of_atoms": 0.7, "formation_energy_eV_per_atom": -2.533, "structure_is_from": "the Materials Project"}, {"formula": "H2O", "space_group": "Cmc2_1", "share_of_atoms": 0.3, "formation_energy_eV_per_atom": -1.094, "structure_is_from": "the Materials Project"}], "energy_above_that_mixture_meV_per_atom": 33}, "structure": {"cell": {"a": 11.197, "b": 7.997, "c": 5.039}, "sites": [["Li", "4a", 0.1933, 0.1869, 0], ["Mn", "4a", 0.1171, 0.3751, 0.4966], ["H", "4a", -0.0213, 1.0041, 0.5985], ["H", "4a", 0.022, 0.825, 0.5727], ["P", "4a", 0.1671, 0.594, 0.9959], ["O", "4a", 0.0274, 0.0927, 0.9825], ["O", "4a", 0.0533, 0.6887, 0.9147], ["O", "4a", 0.1596, 0.4129, 0.8876], ["O", "4a", 0.1799, 0.5845, 0.3006], ["O", "4a", 0.2239, 0.1828, 0.3757]], "relaxed_in": "r²SCAN+U (U = 1.7 eV on Mn)", "before_relaxation": {"source": "a calculated one from the Materials Project", "space_group": "Pna2_1", "cell": {"a": 11.192, "b": 8.297, "c": 5.156}, "sites": [["Li", "4a", 0.1896, 0.1833, 0], ["Mn", "4a", 0.1231, 0.3739, 0.4943], ["H", "4a", 0.0015, 0.9415, 0.6627], ["H", "4a", 0.0398, 0.818, 0.4515], ["P", "4a", 0.1718, 0.5827, 0.9938], ["O", "4a", 0.0186, 0.0975, 0.9872], ["O", "4a", 0.0532, 0.668, 0.927], ["O", "4a", 0.1707, 0.4075, 0.8813], ["O", "4a", 0.1897, 0.5729, 0.2939], ["O", "4a", 0.2224, 0.1775, 0.3718]]}}, "notes_on_the_results": {"notes": ["Through its 4 O, Li shares corners with 3 Mn and 3 P. Through its 4 O, Mn shares corners with 3 Li and 4 P. Through its 4 O, P shares corners with 3 Li and 4 Mn.", "Without a learned potential's first steps, DFT ends in a similar structure, which isn't clearly lower.", "Another structure of this formula, one from the Materials Project in space group Pca2_1, lies 20 meV per atom below the crystal. That structure has a formation energy of −2.089 eV per atom and 10.6 Å³ per atom, and is listed with 80 atoms in its primitive cell. On its own mesh of k-points, that structure's gap is 4.2 eV in r²SCAN+U (a full calculation may find another magnetic order, and a gap that differs by about 1 eV).", "Occupations of the d shells' natural orbitals, out of 1 for each spin, with U = 1.7 eV on Mn: Mn, majority 1.00 × 2, 0.99 × 3 and minority 0.07 × 2, 0.06, 0.03, 0.02."]}, "run_times": {"relaxation_and_ground_state": ["The learned potential PET-OMat, first guess at the structure, which DFT may not use (40 atoms): 28 s on 4 vCPUs (AMD EPYC).", "r²SCAN+U single point, 38 runs (spin-polarised): from 6 s (40 atoms, 24 k-points, light settings) to 69 s (80 atoms, 48 k-points) on 16 vCPUs, summing to 11 min.", "r²SCAN+U relaxation, 3 runs (40 atoms, spin-polarised): from 31 s (24 k-points, 2 steps) to 52 s (12 k-points, 12 steps) on 16 vCPUs (Intel Xeon), summing to 2.1 min.", "r²SCAN+U single point with band energies, 2 runs (80 atoms, 48 k-points, spin-polarised): 2.2 min (bands at 59 k-points) and 2.9 min (bands at 25 k-points) on 16 vCPUs.", "Together these used 4.8 vCPU-hours."]}}